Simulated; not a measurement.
{"formula": "Ni2MnIn", "space_group": "Fm-3m", "property": "relaxed structure and ground state", "method": {"name": "r²SCAN+D3", "program": "dft", "in_general": "The crystal is relaxed with density functional theory in a plane-wave PAW code, using r²SCAN+D3, with spin. That is r²SCAN, a meta-GGA functional, with the D3(BJ) correction for dispersion forces. DFT starts from a learned potential's guess (PET-MAD or PET-OMat) where that lies near the starting structure, and from the starting structure too where the guess goes far. A few collinear magnetic orders are tried wherever a moment survives, and the relaxation keeps the starting symmetry unless such an order lowers it. All this is at 0 K, for perfectly ordered crystals, without zero-point energy, spin–orbit coupling or a Hubbard U. D3 adds an attraction between pairs of atoms, whose strength goes by their elements and their numbers of neighbours. It is used with Becke–Johnson damping and without its three-body term. D4 has one, but its pair terms differ too, since they depend on charges and have other fitted numbers. In the binding between layers, chains or molecules, that difference outweighed the triples in about half of 38 crystals that we compared. For some elements the pairs' strength can change abruptly with the number of neighbours, which put steps of up to 75 meV per atom in the energies of their measured crystals as we scaled the cells. Such steps turned up with Cr, Mn, Fe, Co, Ni, Ge, Mo, Tc, Ru, Pd, In, Sn, W, Re, Tl and Pb, though seldom with some of them.", "caveats": ["In our tests, without D3, r²SCAN made most magnetic metals' net moments too large, a few by over half. A weak moment can be several times too large, and even a large one may not be real."]}, "notes": ["In our tests, without D3, r²SCAN made most magnetic metals' net moments too large, a few by over half. A weak moment can be several times too large, and even a large one may not be real.", "The dispersion term of r²SCAN+D3 can change abruptly with an atom's number of neighbours. As we scaled measured crystals' cells, this put steps of up to 75 meV per atom in the energies of some with Mn, and of up to 15 meV per atom in the energies of some with Ni, and of up to 5 meV per atom in the energies of some with In. We didn't check this crystal or its elements' references for such a step. One could make its cell and energy wrong."], "values": {"volume_Å3_per_atom": 13.48, "density_g_per_cm3": 8.85, "formation_energy_eV_per_atom": -0.218, "band_gap_eV": 0.0, "magnetic_order": "ferromagnetic", "net_spin_moment_μB_per_formula_unit": 4.79, "largest_atomic_spin_moment_μB": 3.82}, "structure": {"cell": {"a": 5.996}, "sites": [["Ni", "8c", 0.25, 0.25, 0.25], ["Mn", "4a", 0, 0, 0], ["In", "4b", 0.5, 0.5, 0.5]], "relaxed_in": "r²SCAN+D3", "starting_structure": "a measured one from the Crystallography Open Database", "before_relaxation": {"space_group": "Fm-3m", "cell": {"a": 6.075}, "sites": [["Ni", "8c", 0.25, 0.25, 0.25], ["Mn", "4a", 0, 0, 0], ["In", "4b", 0.5, 0.5, 0.5]]}}, "measured": ["Measured at an unlisted temperature: a = 6.075 Å (Buschow et al., Journal of Magnetism and Magnetic Materials 38, 1, 1983; COD 1537968). The relaxed volume is 3.9% smaller."], "notes_on_the_results": {"notes": ["Relaxed Ni₂MnIn: space group Fm-3m, 4 atoms in the primitive cell, 13.48 Å³ per atom, 8.85 g/cm³", "Neighbours: Ni has 4 In at 2.60 Å, 4 Mn at 2.60 Å and 6 Ni at 3.00 Å. Mn has 8 Ni at 2.60 Å and 6 In at 3.00 Å. In has 8 Ni at 2.60 Å and 6 Mn at 3.00 Å.", "Formation energy: −0.218 eV per atom, from ferromagnetic fcc Ni (space group Fm-3m), antiferromagnetic δ-Mn (space group Im-3m, not its usual form) and fcc In (space group Fm-3m, not its usual form).", "Magnetism: ferromagnetic, with a net moment of 4.79 μB per formula unit (μ₀M = 1.036 T). The moments within atomic spheres, whose radii are about 0.4 of each atom's shortest bond and so grow with it, are Ni 0.51, Mn 3.82 μB.", "This is the lowest state found from six collinear starts. On the structure relaxed from parallel spins, rougher runs with fewer k-points give the states these energies in meV per Ni or Mn atom, by the share of Mn–Mn pairs that are opposed: parallel, 0; 1/4 at 4.24 Å and half at 6.00 Å, +20; half at 4.24 Å and all at 6.00 Å, +34; 2/3 at 4.24 Å and 1/3 at 6.00 Å, +42. With each relaxed and with the full k-points, the best other state of short period lies 32 meV per Ni or Mn atom higher. An order that turns over less often, as with two layers up and two down, or unevenly, as with one spin in four, lies closer to parallel spins, at +20 meV per Ni or Mn atom in the rougher runs, but isn't counted as the best other state. The list leaves out further states, from +46 up.", "Band gap (r²SCAN+D3): none, so it is a metal. The density of states at the Fermi level, averaged over about 0.1 eV, is 0.80 per eV per atom. Its spin polarisation is 56%, in favour of the minority spin."]}, "run_times": {"this_calculation": ["r²SCAN+D3 single point, 8 runs (spin-polarised): from 4 s (4 atoms, 6×6×6 k-mesh) to 22 s (8 atoms, 864 k-points) on 4 vCPUs (AMD EPYC), summing to 93 s.", "r²SCAN+D3 single point (16 atoms, 256 k-points, spin-polarised, light settings): 17 s on 16 vCPUs (Intel Xeon).", "r²SCAN+D3 relaxation (4 atoms, 9×9×9 k-mesh, spin-polarised, 4 steps): 10 s on 4 vCPUs (AMD EPYC).", "r²SCAN+D3 relaxation, 2 runs (spin-polarised): 6 s (4 atoms, 16×16×16 k-mesh, 4 steps) and 10 s (8 atoms, 392 k-points, 5 steps) on 16 vCPUs.", "r²SCAN+D3 single point (4 atoms, 9×9×9 k-mesh, spin-polarised, light settings): 11 s on 4 vCPUs (AMD EPYC).", "r²SCAN+D3 single point with band energies (4 atoms, 16×16×16 k-mesh, bands at 145 k-points, spin-polarised): 18 s on 4 vCPUs (AMD EPYC).", "s-dftd3, D3 dispersion energies at several volumes (4 atoms): 1 s on 4 vCPUs (Intel Xeon).", "Together these used 18 vCPU-minutes."]}}